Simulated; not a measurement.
{"formula": "CePd2Ga2", "space_group": "P4/nmm", "property": "relaxed structure and formation energy", "method": {"name": "r²SCAN", "program": "dft", "known_error": "On alloys and other crystals with few anions or none in our tests, it missed measured formation enthalpies by 0.05 eV per atom and volumes by 1.5% on average."}, "notes": ["A learned potential took the relaxation's first steps, and DFT finished it. No distortion of lower symmetry was looked for, except any that an order of spins or orbitals brings, so the crystal may be unstable against one.", "The hull is built from a list of measured and predicted phases of these elements, in the same method. Most of those were relaxed by a learned potential and then loosely by DFT, which in a few left the potential's cell as it was.", "In our tests the cohesive energies of 22 transition metals missed by 0.4 eV per atom on average, and a compound carries its elements' errors in proportion.", "The states at the Fermi level are averaged over about 0.1 eV.", "A label such as Pd1 counts that element's sites, in the structure's order.", "r²SCAN leaves the 4f electron of trivalent Ce at the Fermi level, which can make an insulator a metal. A partly filled 4f shell has several states in r²SCAN, and a calculation can end in one that is up to 0.1 eV per atom above the lowest.", "r²SCAN can give a metal moments that are too large, or that the real one lacks, and can choose the wrong order.", "The moment on Ce is the spin alone, without the orbital moment, which opposes the spin and is usually larger."], "caution": "Some of these results are doubtful; see the notes after them.", "values": {"formation_energy_eV_per_atom": -0.821, "energy_above_hull_meV_per_atom": 7, "cohesive_energy_eV_per_atom": 4.39, "band_gap_eV": 0.0, "states_at_fermi_level_per_eV_per_atom": 0.73, "unenhanced_sommerfeld_coefficient_mJ_per_K2_per_mol_of_atoms": 1.73, "density_g_per_cm3": 8.49, "volume_Å3_per_atom": 19.26, "magnetic_order": "antiferromagnetic", "kind_of_order_is_decided_in_this_method": false, "net_moment_μB_per_formula_unit": 0.0, "dimensions_of_bonding": 3, "is_polar": false, "nearest_neighbours_Å": {"Pd–Ga": 2.49, "Ce–Pd": 3.3}, "neighbours": {"Ce": "8 Pd (4 at 3.30 and 4 at 3.37 Å) and 8 Ga (4 at 3.33 and 4 at 3.34 Å)", "Pd1": "4 Ga at 2.52 Å, 4 Pd at 3.08 Å and 4 Ce at 3.37 Å [distorted cuboctahedron]", "Pd2": "5 Ga (1 at 2.49 and 4 at 2.55 Å) and 4 Ce at 3.30 Å", "Ga1": "4 Pd at 2.55 Å, 4 Ga at 3.08 Å and 4 Ce at 3.33 Å", "Ga2": "5 Pd (1 at 2.49 and 4 at 2.52 Å) and 4 Ce at 3.34 Å"}, "lowest_mixture_of_other_formulas": [{"formula": "Ce2Pd3Ga5", "space_group": "Ibam", "share_of_atoms": 0.533, "formation_energy_eV_per_atom": -0.815, "structure_is_from": "OQMD"}, {"formula": "CePd2Ga", "space_group": "Pnma", "share_of_atoms": 0.32, "formation_energy_eV_per_atom": -0.856, "structure_is_from": "the Materials Project"}, {"formula": "CePd6Ga4", "space_group": "P-6m2", "share_of_atoms": 0.147, "formation_energy_eV_per_atom": -0.767, "structure_is_from": "OQMD"}], "energy_above_that_mixture_meV_per_atom": -1}, "structure": {"origin_choice": 2, "cell": {"a": 4.349, "c": 10.18}, "sites": [["Ce", "2c", 0.25, 0.25, 0.2525], ["Pd", "2a", 0.75, 0.25, 0], ["Pd", "2c", 0.25, 0.25, 0.63], ["Ga", "2b", 0.75, 0.25, 0.5], ["Ga", "2c", 0.25, 0.25, 0.8742]], "relaxed_in": "r²SCAN", "before_relaxation": {"source": "a calculated one from the Materials Project", "space_group": "P4/nmm", "origin_choice": 2, "cell": {"a": 4.382, "c": 10.016}, "sites": [["Ce", "2c", 0.25, 0.25, 0.2508], ["Pd", "2a", 0.75, 0.25, 0], ["Pd", "2c", 0.25, 0.25, 0.6288], ["Ga", "2b", 0.75, 0.25, 0.5], ["Ga", "2c", 0.25, 0.25, 0.8748]]}}, "notes_on_the_results": {"notes": ["A like structure relaxes to a lower minimum, which may have another magnetic order, so the kind of order isn't decided.", "The formation energy is relative to fcc Ce, fcc Pd (ferromagnetic in r²SCAN, unlike the real metal; the moments lower it by about 10 meV per atom) and α-Ga.", "The crystal lies 7 meV per atom above another structure of this formula, one from the Materials Project in space group P4/nmm, which starts out like this one and relaxes to a lower minimum. That structure has a formation energy of −0.829 eV per atom and 19.2 Å³ per atom, and is listed with 10 atoms in its primitive cell. On its own mesh of k-points, that structure's gap is zero in r²SCAN.", "The magnetic order is undecided, since the lowest states are too close to rank with confidence."]}, "run_times": {"relaxation_and_ground_state": ["r²SCAN single point, 4 runs (10 atoms): from 39 s (64 k-points, spin-polarised) to 2.3 min (256 k-points, spin-polarised, light settings) on 4 vCPUs (AMD EPYC), summing to 5.3 min.", "r²SCAN single point, 8 runs (spin-polarised): from 38 s to 1.9 min (both of those: 20 atoms, 128 k-points, light settings) on 16 vCPUs (AMD EPYC), summing to 8.0 min.", "r²SCAN relaxation, 5 runs (spin-polarised): from 75 s (10 atoms, 196 k-points, 7 steps) to 2.9 min (10 atoms, 512 k-points, 5 steps) on 16 vCPUs (AMD EPYC), summing to 9.9 min.", "r²SCAN single point with band energies (20 atoms, 256 k-points, bands at 77 k-points, spin-polarised): 93 s on 16 vCPUs (AMD EPYC).", "Together these used 5.5 vCPU-hours."]}}